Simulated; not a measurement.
{"material": "amorphous Mg₀.₆Ba₀.₄O₁ on Si", "family": "amorphous insulators on silicon, germanium and other cubic channels", "design": {"channel": "Si", "host": "Mg", "guest": "Ba", "share": 0.4, "nitrogen": 0}, "what": "one periodic stack of amorphous Mg₀.₆Ba₀.₄O₁ and Si(001), with two interfaces", "formula": "Ba24Mg36O76Si88", "method": "A stack is periodic, with two abrupt interfaces on Si(001), and has no native oxide, interlayer, hydrogen or fixed charge. The insulator has just enough extra anions to take the electrons of the faces' cut bonds. The insulator was melted and quenched between the faces by the learned potential PET-MAD, with every mass set to 25 u, under restraints that keep the channel whole, its back bonds free of anions, the anions apart and the film unpolarised. Then r²SCAN relaxed it for up to about eight steps at one k-point, with the channel's inner planes held, and lined up the two sides by the potentials at their atoms. The insulator's edges are medians over 6 cells of the glass alone, which PET-MAD quenched and r²SCAN relaxed. They are from PBE0 with 1/ε∞ of exact exchange, in one snapshot of PET-MAD's zero-point and 300 K vibrations. The channel's edges are HSE06's at r²SCAN's lattice, with the valence edge raised as spin–orbit coupling raises r²SCAN's. The code is our DFT code, but for the channel's lattice and spin–orbit shift and the glass's ε∞, which are VASP's.", "check_against_measurements": {"summary": "This method failed its check, against internal photoemission from one group on 12 channels and photoemission from seven groups on silicon. Between channels, a change in the insulator's conduction edge over the channel's valence edge was 0.68 eV off (root mean square), where 0.5 was allowed and predicting no change gives 0.70. A change of insulator was 0.69 eV off for electrons, against 0.64, and 0.87 for holes, against 0.92. Without silica, both were about twice as far off as predicting no change. Against internal photoemission, the conduction edges of insulators other than silica lay 0.5 eV too low on silicon, on average, and 0.5 eV too high on germanium. Barriers for holes were 0.7 eV too high on average, and Al₂O₃'s and HfO₂'s on silicon 0.9 to 2.3 eV too high. Nine of the alloy channels weren't compared, SiGe among them. The channel's gap, which the barrier for electrons subtracts, is unchecked, as are the density, the permittivity and the bonds.", "properties": {}}, "caveats": ["The potential feels no long-range field, and it sets where the ions near the interface end up, and so the interface's dipole. Melting eight pairs again in r²SCAN moved their mean barriers by up to 0.7 eV, and the standard errors leave that out.", "A stack has a gap if r²SCAN gives it over 0.3 eV at its one k-point. The others are averaged in, and the mean is unsound if they are the majority.", "By our own rule, a cell is partly crystallised if its cations' strongest Bragg peak is over half a perfect crystal's. Glassy ones have 0.15 to 0.4 of it, and some lie between.", "The hybrid's gaps of these glasses can miss those of real films by about 2 eV either way. Silica's is 9.9 eV against a measured 8.9 (Afanas'ev and Stesmans, 2000)."], "against_photoemission": "This very pair wasn't compared. In the check's MgO on Si, the insulator's conduction edge over the channel's valence edge is 0.80 eV below one group's measured value, and the barrier for holes is 0.31 eV above what follows from that group's gap of the insulator. This design may miss by another amount.", "this_stack": {"electron_barrier_ev": 1.32, "hole_barrier_ev": 2.461, "r2scan_gap_at_one_k_point_ev": 1.205}, "mean_of_all_stacks": {"electron_barrier_ev": 1.052, "hole_barrier_ev": 2.729, "percent_with_a_gap": 90.0}, "partly_crystallised": false, "strongest_bragg_peak_of_the_cations": 0.181, "mean_atom_of_the_channel_faces": {"bonds_to_insulator_anions": 2.0, "bonds_to_insulator_cations": 0.188, "bonds_along_the_face": 0.0, "share_with_under_four_bonds": 0.0}, "largest_force_left_ev_angstrom": 0.195, "quench_ps": 13.8, "structure_from_learned_potential": {"lattice_angstrom": [[10.88, 0.0, 0.0], [0.0, 10.88, 0.0], [0.0, 0.0, 34.411]], "sites_fractional": [["Si", 0.0173, 0.0339, 0.397], ["Si", 0.2246, 0.248, 0.3909], ["Si", 0.9907, 0.4814, 0.395], ["Si", 0.2757, 0.769, 0.3957], ["Si", 0.4911, 0.9764, 0.3956], ["Si", 0.781, 0.2635, 0.3952], ["Si", 0.5149, 0.5319, 0.3967], ["Si", 0.7249, 0.7374, 0.3957], ["Si", 0.1193, 0.3794, 0.3507], ["Si", 0.3778, 0.1274, 0.3588], ["Si", 0.1272, 0.8821, 0.3595], ["Si", 0.3781, 0.6306, 0.3543], ["Si", 0.6255, 0.3765, 0.3602], ["Si", 0.8816, 0.129, 0.3533], ["Si", 0.6244, 0.8736, 0.3535], ["Si", 0.8768, 0.6294, 0.3591], ["Si", 0.9997, 0.2512, 0.313], ["Si", 0.252, 0.0026, 0.3176], ["Si", 0.0021, 0.7541, 0.3187], ["Si", 0.2531, 0.5038, 0.3155], ["Si", 0.502, 0.2525, 0.3184], ["Si", 0.7519, 0.0013, 0.3162], ["Si", 0.5009, 0.7513, 0.3142], ["Si", 0.751, 0.5017, 0.3183], ["Si", 0.125, 0.125, 0.2766], ["Si", 0.375, 0.375, 0.2766], ["Si", 0.125, 0.625, 0.2766], ["Si", 0.375, 0.875, 0.2766], ["Si", 0.625, 0.125, 0.2766], ["Si", 0.875, 0.375, 0.2766], ["Si", 0.625, 0.625, 0.2766], ["Si", 0.875, 0.875, 0.2766], ["Si", 0.0, 0.0, 0.2371], ["Si", 0.25, 0.25, 0.2371], ["Si", 0.0, 0.5, 0.2371], ["Si", 0.25, 0.75, 0.2371], ["Si", 0.5, 0.0, 0.2371], ["Si", 0.75, 0.25, 0.2371], ["Si", 0.5, 0.5, 0.2371], ["Si", 0.75, 0.75, 0.2371], ["Si", 0.125, 0.375, 0.1976], ["Si", 0.375, 0.125, 0.1976], ["Si", 0.125, 0.875, 0.1976], ["Si", 0.375, 0.625, 0.1976], ["Si", 0.625, 0.375, 0.1976], ["Si", 0.875, 0.125, 0.1976], ["Si", 0.625, 0.875, 0.1976], ["Si", 0.875, 0.625, 0.1976], ["Si", 0.0, 0.25, 0.1581], ["Si", 0.25, 0.0, 0.1581], ["Si", 0.0, 0.75, 0.1581], ["Si", 0.25, 0.5, 0.1581], ["Si", 0.5, 0.25, 0.1581], ["Si", 0.75, 0.0, 0.1581], ["Si", 0.5, 0.75, 0.1581], ["Si", 0.75, 0.5, 0.1581], ["Si", 0.125, 0.125, 0.1186], ["Si", 0.375, 0.375, 0.1186], ["Si", 0.125, 0.625, 0.1186], ["Si", 0.375, 0.875, 0.1186], ["Si", 0.625, 0.125, 0.1186], ["Si", 0.875, 0.375, 0.1186], ["Si", 0.625, 0.625, 0.1186], ["Si", 0.875, 0.875, 0.1186], ["Si", 0.0065, 0.994, 0.0772], ["Si", 0.2512, 0.2494, 0.0789], ["Si", 0.9991, 0.5002, 0.0789], ["Si", 0.2489, 0.7515, 0.077], ["Si", 0.503, 0.9978, 0.0805], ["Si", 0.753, 0.248, 0.0802], ["Si", 0.4979, 0.5025, 0.0779], ["Si", 0.7537, 0.7469, 0.0779], ["Si", 0.1257, 0.3742, 0.0401], ["Si", 0.3806, 0.1236, 0.0413], ["Si", 0.1313, 0.8768, 0.0325], ["Si", 0.372, 0.6255, 0.0368], ["Si", 0.6298, 0.3754, 0.0413], ["Si", 0.8798, 0.1226, 0.0408], ["Si", 0.6259, 0.8735, 0.0405], ["Si", 0.8796, 0.6246, 0.0364], ["Si", 0.9853, 0.2646, 0.0016], ["Si", 0.2884, 0.995, 0.9954], ["Si", 0.0274, 0.7188, 0.9943], ["Si", 0.2306, 0.5067, 0.9979], ["Si", 0.5273, 0.2278, 0.0043], ["Si", 0.7381, 0.014, 0.0029], ["Si", 0.483, 0.7744, 0.0001], ["Si", 0.7678, 0.4764, 0.9996], ["O", 0.6483, 0.0894, 0.733], ["Ba", 0.8695, 0.3953, 0.482], ["O", 0.7486, 0.1977, 0.4362], ["Ba", 0.7339, 0.7485, 0.9216], ["O", 0.4389, 0.2819, 0.7047], ["O", 0.3092, 0.5284, 0.5064], ["O", 0.1247, 0.1412, 0.411], ["Ba", 0.86, 0.0549, 0.6897], ["Mg", 0.707, 0.7629, 0.49], ["Ba", 0.6165, 0.3058, 0.7652], ["O", 0.3375, 0.8253, 0.5509], ["Mg", 0.0714, 0.66, 0.8272], ["Mg", 0.6495, 0.7794, 0.8261], ["Ba", 0.3431, 0.3063, 0.5441], ["O", 0.6807, 0.1438, 0.6453], ["Mg", 0.61, 0.3686, 0.9324], ["Ba", 0.1199, 0.754, 0.6579], ["Mg", 0.3116, 0.2646, 0.9415], ["Mg", 0.3493, 0.9743, 0.9072], ["O", 0.573, 0.6835, 0.5194], ["O", 0.4127, 0.6111, 0.595], ["Ba", 0.247, 0.1215, 0.6958], ["O", 0.9708, 0.5375, 0.8033], ["O", 0.0387, 0.1806, 0.6621], ["Ba", 0.3645, 0.0223, 0.5973], ["Ba", 0.419, 0.5489, 0.6687], ["Mg", 0.6087, 0.9902, 0.5386], ["O", 0.0947, 0.2832, 0.7434], ["Mg", 0.6845, 0.0248, 0.7848], ["O", 0.2982, 0.0046, 0.8524], ["Mg", 0.0626, 0.1113, 0.6121], ["O", 0.1174, 0.6779, 0.5675], ["O", 0.7014, 0.6684, 0.7859], ["O", 0.089, 0.9421, 0.5198], ["Ba", 0.3206, 0.9326, 0.4844], ["O", 0.2782, 0.437, 0.9596], ["Mg", 0.4021, 0.3166, 0.8489], ["O", 0.6009, 0.8879, 0.5848], ["O", 0.0429, 0.0243, 0.8515], ["Mg", 0.375, 0.0316, 0.8015], ["O", 0.3799, 0.8767, 0.4076], ["Mg", 0.248, 0.5203, 0.4504], ["Mg", 0.0627, 0.1238, 0.5362], ["Ba", 0.0551, 0.0545, 0.7764], ["Mg", 0.2874, 0.6363, 0.5532], ["Mg", 0.1648, 0.2231, 0.4656], ["Mg", 0.1623, 0.8806, 0.8547], ["Ba", 0.7194, 0.2476, 0.5813], ["O", 0.626, 0.6288, 0.4083], ["Ba", 0.3799, 0.6832, 0.8094], ["O", 0.5374, 0.9175, 0.8041], ["O", 0.1858, 0.5833, 0.8666], ["O", 0.5402, 0.373, 0.8815], ["O", 0.5422, 0.7149, 0.9623], ["O", 0.7325, 0.8944, 0.8614], ["Ba", 0.3655, 0.643, 0.9161], ["O", 0.267, 0.0732, 0.955], ["O", 0.8315, 0.6403, 0.5054], ["O", 0.7487, 0.4264, 0.8361], ["O", 0.9401, 0.987, 0.4335], ["Mg", 0.9211, 0.4411, 0.8513], ["Mg", 0.7555, 0.0025, 0.4493], ["Mg", 0.8907, 0.3485, 0.933], ["Ba", 0.8436, 0.7653, 0.7364], ["O", 0.632, 0.1222, 0.9914], ["Mg", 0.6588, 0.0961, 0.9331], ["O", 0.2954, 0.9764, 0.7527], ["O", 0.2982, 0.7018, 0.7172], ["O", 0.7335, 0.938, 0.5039], ["O", 0.5944, 0.6587, 0.6872], ["O", 0.6424, 0.1502, 0.8248], ["O", 0.7593, 0.8075, 0.4357], ["O", 0.8344, 0.3888, 0.7533], ["O", 0.4845, 0.2767, 0.9619], ["O", 0.4702, 0.0018, 0.6638], ["Ba", 0.8777, 0.896, 0.5717], ["O", 0.7445, 0.2496, 0.9153], ["O", 0.9225, 0.1145, 0.5745], ["Mg", 0.8972, 0.9095, 0.8409], ["O", 0.779, 0.9766, 0.959], ["O", 0.9729, 0.7554, 0.9522], ["O", 0.7799, 0.479, 0.5791], ["O", 0.4433, 0.5027, 0.4369], ["O", 0.051, 0.3145, 0.836], ["Ba", 0.0008, 0.7664, 0.4693], ["Mg", 0.6339, 0.967, 0.6359], ["Mg", 0.1985, 0.8228, 0.747], ["O", 0.9803, 0.4744, 0.903], ["Mg", 0.141, 0.4116, 0.8794], ["O", 0.6102, 0.4204, 0.5054], ["O", 0.169, 0.7869, 0.8024], ["O", 0.0505, 0.8797, 0.7187], ["Mg", 0.9961, 0.3654, 0.7827], ["O", 0.8794, 0.373, 0.9916], ["Mg", 0.686, 0.2755, 0.8617], ["Ba", 0.2982, 0.3767, 0.76], ["O", 0.3097, 0.1564, 0.4882], ["O", 0.9892, 0.7698, 0.8647], ["Mg", 0.1874, 0.1646, 0.8497], ["Mg", 0.798, 0.5235, 0.7896], ["Mg", 0.4855, 0.5474, 0.4923], ["O", 0.9666, 0.5779, 0.6511], ["Mg", 0.5878, 0.0028, 0.8558], ["O", 0.2242, 0.8324, 0.9075], ["Ba", 0.0266, 0.9924, 0.9308], ["Mg", 0.5543, 0.1495, 0.6869], ["Mg", 0.4954, 0.7487, 0.5677], ["O", 0.0541, 0.5185, 0.4359], ["O", 0.5237, 0.1383, 0.5476], ["O", 0.8821, 0.3758, 0.4056], ["Mg", 0.1604, 0.85, 0.5628], ["O", 0.8464, 0.9433, 0.7842], ["O", 0.265, 0.2835, 0.8872], ["O", 0.325, 0.2091, 0.8077], ["O", 0.4523, 0.4549, 0.8104], ["O", 0.384, 0.8817, 0.9847], ["Ba", 0.7416, 0.6536, 0.6351], ["O", 0.5515, 0.6742, 0.8623], ["O", 0.1226, 0.9372, 0.6111], ["Mg", 0.058, 0.6648, 0.9065], ["O", 0.1875, 0.1822, 0.5778], ["O", 0.1345, 0.6158, 0.9817], ["O", 0.2548, 0.3326, 0.4289], ["Ba", 0.0078, 0.4886, 0.5831], ["O", 0.7195, 0.4938, 0.9553], ["O", 0.7867, 0.8787, 0.6508], ["O", 0.5224, 0.0254, 0.9065], ["O", 0.2323, 0.7081, 0.4362], ["O", 0.0166, 0.2258, 0.9574], ["Ba", 0.4972, 0.8505, 0.7218], ["Mg", 0.5864, 0.5073, 0.8461], ["Ba", 0.5125, 0.2515, 0.4594], ["O", 0.5606, 0.016, 0.435], ["Mg", 0.6982, 0.5511, 0.5349], ["Ba", 0.9525, 0.3761, 0.69], ["O", 0.0418, 0.2645, 0.5017]]}, "structure_after_r2scan": {"lattice_angstrom": [[10.88, 0.0, 0.0], [0.0, 10.88, 0.0], [0.0, 0.0, 34.411]], "sites_fractional": [["Si", 0.016, 0.0295, 0.3969], ["Si", 0.2225, 0.2419, 0.3914], ["Si", 0.9883, 0.4758, 0.3947], ["Si", 0.2753, 0.7648, 0.3955], ["Si", 0.4901, 0.9704, 0.3962], ["Si", 0.7784, 0.2595, 0.3945], ["Si", 0.5156, 0.5279, 0.3955], ["Si", 0.7247, 0.7316, 0.3947], ["Si", 0.1196, 0.3751, 0.351], ["Si", 0.3776, 0.1237, 0.3595], ["Si", 0.127, 0.8789, 0.3596], ["Si", 0.3777, 0.6276, 0.354], ["Si", 0.625, 0.3735, 0.3596], ["Si", 0.8806, 0.1254, 0.3533], ["Si", 0.6239, 0.8706, 0.3536], ["Si", 0.877, 0.6254, 0.3586], ["Si", 0.9982, 0.2493, 0.313], ["Si", 0.2511, 0.001, 0.3177], ["Si", 0.0014, 0.7525, 0.3184], ["Si", 0.2516, 0.5015, 0.3154], ["Si", 0.5002, 0.2502, 0.3182], ["Si", 0.7505, 0.9993, 0.316], ["Si", 0.4996, 0.7499, 0.314], ["Si", 0.7501, 0.4995, 0.3179], ["Si", 0.125, 0.125, 0.2766], ["Si", 0.375, 0.375, 0.2766], ["Si", 0.125, 0.625, 0.2766], ["Si", 0.375, 0.875, 0.2766], ["Si", 0.625, 0.125, 0.2766], ["Si", 0.875, 0.375, 0.2766], ["Si", 0.625, 0.625, 0.2766], ["Si", 0.875, 0.875, 0.2766], ["Si", 0.0, 0.0, 0.2371], ["Si", 0.25, 0.25, 0.2371], ["Si", 0.0, 0.5, 0.2371], ["Si", 0.25, 0.75, 0.2371], ["Si", 0.5, 0.0, 0.2371], ["Si", 0.75, 0.25, 0.2371], ["Si", 0.5, 0.5, 0.2371], ["Si", 0.75, 0.75, 0.2371], ["Si", 0.125, 0.375, 0.1976], ["Si", 0.375, 0.125, 0.1976], ["Si", 0.125, 0.875, 0.1976], ["Si", 0.375, 0.625, 0.1976], ["Si", 0.625, 0.375, 0.1976], ["Si", 0.875, 0.125, 0.1976], ["Si", 0.625, 0.875, 0.1976], ["Si", 0.875, 0.625, 0.1976], ["Si", 0.0, 0.25, 0.1581], ["Si", 0.25, 0.0, 0.1581], ["Si", 0.0, 0.75, 0.1581], ["Si", 0.25, 0.5, 0.1581], ["Si", 0.5, 0.25, 0.1581], ["Si", 0.75, 0.0, 0.1581], ["Si", 0.5, 0.75, 0.1581], ["Si", 0.75, 0.5, 0.1581], ["Si", 0.125, 0.125, 0.1186], ["Si", 0.375, 0.375, 0.1186], ["Si", 0.125, 0.625, 0.1186], ["Si", 0.375, 0.875, 0.1186], ["Si", 0.625, 0.125, 0.1186], ["Si", 0.875, 0.375, 0.1186], ["Si", 0.625, 0.625, 0.1186], ["Si", 0.875, 0.875, 0.1186], ["Si", 0.0044, 0.9957, 0.0778], ["Si", 0.2487, 0.251, 0.0793], ["Si", 0.9967, 0.5012, 0.079], ["Si", 0.2493, 0.7517, 0.0773], ["Si", 0.5017, 0.9986, 0.0807], ["Si", 0.7512, 0.2487, 0.0804], ["Si", 0.4962, 0.5034, 0.0784], ["Si", 0.7521, 0.7479, 0.0783], ["Si", 0.1224, 0.3748, 0.0404], ["Si", 0.3757, 0.1232, 0.0423], ["Si", 0.1291, 0.878, 0.0342], ["Si", 0.3724, 0.6262, 0.0369], ["Si", 0.6238, 0.3738, 0.0421], ["Si", 0.8766, 0.1226, 0.0411], ["Si", 0.6241, 0.8736, 0.0409], ["Si", 0.8733, 0.6235, 0.0366], ["Si", 0.9791, 0.2674, 0.0025], ["Si", 0.2836, 0.9939, 0.9968], ["Si", 0.0245, 0.7218, 0.9974], ["Si", 0.2272, 0.5097, 0.9993], ["Si", 0.5205, 0.226, 0.0052], ["Si", 0.7331, 0.0152, 0.0033], ["Si", 0.4824, 0.7764, 0.9999], ["Si", 0.7592, 0.4743, 0.0002], ["O", 0.6602, 0.0841, 0.7323], ["Ba", 0.8611, 0.3839, 0.4815], ["O", 0.7462, 0.1934, 0.4357], ["Ba", 0.7409, 0.7399, 0.9206], ["O", 0.4392, 0.2511, 0.6988], ["O", 0.3049, 0.5114, 0.5037], ["O", 0.1217, 0.1377, 0.4115], ["Ba", 0.8614, 0.011, 0.6882], ["Mg", 0.7055, 0.7485, 0.4878], ["Ba", 0.6177, 0.2926, 0.7605], ["O", 0.3351, 0.8075, 0.5488], ["Mg", 0.0483, 0.6602, 0.8356], ["Mg", 0.6316, 0.7752, 0.8261], ["Ba", 0.348, 0.2966, 0.5457], ["O", 0.6795, 0.1107, 0.6421], ["Mg", 0.5963, 0.3646, 0.9325], ["Ba", 0.1135, 0.733, 0.6569], ["Mg", 0.2996, 0.2671, 0.9422], ["Mg", 0.3391, 0.9726, 0.9079], ["O", 0.5711, 0.6698, 0.5168], ["O", 0.4075, 0.5762, 0.5874], ["Ba", 0.2536, 0.0751, 0.6917], ["O", 0.941, 0.5522, 0.807], ["O", 0.039, 0.144, 0.6661], ["Ba", 0.3709, 0.0042, 0.597], ["Ba", 0.4144, 0.4834, 0.6554], ["Mg", 0.6034, 0.9713, 0.5358], ["O", 0.0884, 0.3076, 0.7425], ["Mg", 0.6775, 0.0149, 0.7841], ["O", 0.2859, 0.0049, 0.854], ["Mg", 0.0667, 0.0898, 0.6137], ["O", 0.1109, 0.6656, 0.5647], ["O", 0.683, 0.6775, 0.7818], ["O", 0.09, 0.9335, 0.5206], ["Ba", 0.3078, 0.9288, 0.4843], ["O", 0.2741, 0.4407, 0.9607], ["Mg", 0.3786, 0.3216, 0.8489], ["O", 0.5917, 0.869, 0.5816], ["O", 0.0322, 0.0383, 0.8543], ["Mg", 0.3642, 0.0333, 0.8031], ["O", 0.3789, 0.8715, 0.4085], ["Mg", 0.2461, 0.5127, 0.4484], ["Mg", 0.0645, 0.1142, 0.5378], ["Ba", 0.047, 0.0877, 0.7766], ["Mg", 0.2792, 0.6215, 0.5487], ["Mg", 0.159, 0.2255, 0.4672], ["Mg", 0.1456, 0.8899, 0.8547], ["Ba", 0.7232, 0.2236, 0.5805], ["O", 0.625, 0.6253, 0.4087], ["Ba", 0.3517, 0.6779, 0.8095], ["O", 0.5238, 0.9144, 0.8049], ["O", 0.1694, 0.5883, 0.8723], ["O", 0.5198, 0.3712, 0.8824], ["O", 0.5419, 0.7219, 0.9613], ["O", 0.7205, 0.8893, 0.8616], ["Ba", 0.3721, 0.6335, 0.9161], ["O", 0.2579, 0.0714, 0.9565], ["O", 0.8292, 0.6267, 0.5046], ["O", 0.7232, 0.4197, 0.833], ["O", 0.9415, 0.9816, 0.4341], ["Mg", 0.896, 0.4277, 0.8497], ["Mg", 0.7562, 0.9925, 0.4489], ["Mg", 0.8745, 0.3361, 0.9331], ["Ba", 0.9036, 0.7527, 0.7573], ["O", 0.6259, 0.1218, 0.9918], ["Mg", 0.6474, 0.089, 0.933], ["O", 0.267, 0.9896, 0.7577], ["O", 0.3067, 0.6968, 0.7328], ["O", 0.7356, 0.9235, 0.5032], ["O", 0.5727, 0.5992, 0.6801], ["O", 0.6306, 0.1437, 0.8238], ["O", 0.7633, 0.7997, 0.4347], ["O", 0.8266, 0.3992, 0.7515], ["O", 0.4731, 0.2743, 0.9631], ["O", 0.4775, 0.9608, 0.6649], ["Ba", 0.8744, 0.8743, 0.5688], ["O", 0.7266, 0.2439, 0.9148], ["O", 0.9266, 0.0943, 0.5764], ["Mg", 0.8863, 0.9259, 0.8438], ["O", 0.7726, 0.9763, 0.9593], ["O", 0.9726, 0.7649, 0.9555], ["O", 0.7774, 0.4625, 0.5783], ["O", 0.4431, 0.4943, 0.4352], ["O", 0.038, 0.321, 0.8321], ["Ba", 0.999, 0.7552, 0.4686], ["Mg", 0.6344, 0.9335, 0.6332], ["Mg", 0.1949, 0.8282, 0.7503], ["O", 0.9523, 0.4538, 0.901], ["Mg", 0.1175, 0.4148, 0.8804], ["O", 0.6079, 0.408, 0.5038], ["O", 0.1318, 0.7837, 0.8034], ["O", 0.0561, 0.8686, 0.7157], ["Mg", 0.9899, 0.3909, 0.7804], ["O", 0.8706, 0.3717, 0.9918], ["Mg", 0.6631, 0.2703, 0.861], ["Ba", 0.3038, 0.3594, 0.754], ["O", 0.3015, 0.1524, 0.4894], ["O", 0.9798, 0.7872, 0.8703], ["Mg", 0.1748, 0.1668, 0.8513], ["Mg", 0.7701, 0.5246, 0.7881], ["Mg", 0.4825, 0.5341, 0.4907], ["O", 0.9857, 0.5386, 0.6475], ["Mg", 0.5759, 0.9988, 0.8555], ["O", 0.2161, 0.831, 0.9088], ["Ba", 0.0163, 0.0006, 0.9328], ["Mg", 0.5586, 0.116, 0.6852], ["Mg", 0.4912, 0.7266, 0.5652], ["O", 0.051, 0.512, 0.4359], ["O", 0.5251, 0.1232, 0.5452], ["O", 0.8794, 0.3714, 0.4055], ["Mg", 0.1606, 0.8368, 0.5627], ["O", 0.849, 0.9515, 0.7872], ["O", 0.245, 0.2878, 0.8887], ["O", 0.3074, 0.2095, 0.8092], ["O", 0.4281, 0.4559, 0.8111], ["O", 0.3812, 0.8831, 0.9859], ["Ba", 0.7556, 0.6131, 0.6393], ["O", 0.5402, 0.6675, 0.8624], ["O", 0.1389, 0.9193, 0.6127], ["Mg", 0.0812, 0.7052, 0.9111], ["O", 0.1909, 0.1714, 0.5805], ["O", 0.131, 0.6195, 0.9839], ["O", 0.252, 0.327, 0.4292], ["Ba", 0.01, 0.4665, 0.5774], ["O", 0.7039, 0.4901, 0.9567], ["O", 0.7888, 0.8423, 0.6437], ["O", 0.5107, 0.0229, 0.9063], ["O", 0.2306, 0.7021, 0.4358], ["O", 0.0098, 0.2256, 0.9584], ["Ba", 0.5167, 0.7839, 0.7207], ["Mg", 0.5654, 0.501, 0.8454], ["Ba", 0.508, 0.2409, 0.4591], ["O", 0.5604, 0.0074, 0.4359], ["Mg", 0.6945, 0.538, 0.5341], ["Ba", 0.9448, 0.3453, 0.6871], ["O", 0.0374, 0.2608, 0.5052]]}, "definitions": "The barrier for holes is the channel's valence edge less the insulator's, and that for electrons is the insulator's conduction edge less the channel's. By our own rule, the glass's valence edge passes over one filled level for every 20 anions, which in oxides usually puts it 0.2 to 0.7 eV under the highest, and with nitrogen can put it further. Its conduction edge passes over up to as many empty levels that are spread over fewer than ten atoms.", "run_times": ["r²SCAN and HSE06 on the channel's crystal in our DFT code (8 atoms): 26 s on 16 vCPUs (Intel Xeon).", "melt, quench and vibrations of the glass with PET-MAD, 6 runs (110 atoms): 2,483 to 2,905 s each on 4 vCPUs (AMD EPYC).", "r²SCAN relaxation of the glass in our DFT code, 6 runs (110 atoms): 106 to 374 s each on 16 vCPUs (AMD EPYC, Intel Xeon).", "levels of the glass in our DFT code, once with HSE06 and twice with dielectric-dependent PBE0, 6 runs (110 atoms): 576 to 788 s each on 16 vCPUs (AMD EPYC, Intel Xeon).", "melt and quench of the insulator on the channel with PET-MAD, 10 runs (224 atoms): 533 to 1,401 s each on 16 vCPUs (AMD EPYC, Intel Xeon).", "r²SCAN relaxation of the stack in our DFT code, 10 runs (224 atoms): 156 to 349 s each on 16 vCPUs (AMD EPYC, Intel Xeon)."]}